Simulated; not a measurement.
{"formula": "Y2RhIrGe2", "space_group": "Pmc2_1", "property": "Mössbauer parameters", "of": {"nucleus": "193Ir"}, "method": {"name": "r²SCAN", "program": "dft", "known_error": "These runs use's own PAW data, which differ from the ground state's."}, "notes": ["Spin–orbit coupling is left out, which can move the gradients at and beside Ir. In our tests it moved some heavy elements' by next to nothing, and Bi's in Bi₂Se₃ by over half."], "structure": {"cell": {"a": 4.296, "b": 7.559, "c": 6.904}, "sites": [["Y", "2a", 0, 0.0559, 0], ["Y", "2b", 0.5, 0.4439, 0.0055], ["Rh", "2a", 0, 0.317, 0.3488], ["Ir", "2b", 0.5, 0.1841, 0.6623], ["Ge", "2a", 0, 0.3564, 0.7117], ["Ge", "2b", 0.5, 0.1428, 0.2956]], "relaxed_in": "r²SCAN", "starting_structure": "a guess, made by putting other elements into another crystal's structure, and relaxing or resizing it with learned potentials"}, "values": {"sites": {"Ir": {"isomer_shift_mm_per_s": 0.1, "quadrupole_splitting_mm_per_s": 2.29, "Vzz_1e21_V_per_m2": 14.0, "asymmetry": 0.63, "Vzz_axis": "at 89° to its shortest bond (to Ge)"}}}, "ground_state": {"method": "r²SCAN", "program": "dft", "energy_above_hull_meV_per_atom": 0, "magnetic_order": "none"}, "notes_on_the_results": {"notes": ["The parameters are for atoms at rest. Velocities are for the γ ray of 73 keV. The splitting has the sign of eQVzz, for the ground level's tabulated quadrupole moment Q of +751 mb (Stone, IAEA, INDC(NDS)-0833, 2021).", "By Löwdin's projections in the DFT code, Ir's d orbitals hold 8.06 electrons, and dxy + dx²−y² − (dxz + dyz)/2 − dz² is +0.08, with z along the axis of Vzz. These counts move charge from anions to cations, so they compare only between sites with like neighbours, and to about 0.03 electron. A positive imbalance makes Vzz more positive, but uneven p orbitals, which aren't counted, often outweigh it.", "The isomer shift is against Ir metal, from the density at the nucleus by a straight line that is fitted to the measured shifts of 7 sites. So few sites make the known error itself unsure, and five of them are complex ions, which we calculated in salts of our own choice."]}, "run_times": {"this_property": ["r²SCAN single point with electric field gradients (12 atoms, 840 k-points): 1.8 min on 4 vCPUs (Intel Xeon).", "r²SCAN single point with electric field gradients on a coarser k-mesh as a check (12 atoms, 400 k-points): 32 s on 4 vCPUs (Intel Xeon).", "r²SCAN single point (12 atoms, 400 k-points): 25 s on 16 vCPUs (AMD EPYC).", "Together these used 16 vCPU-minutes."]}}